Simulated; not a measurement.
{"formula": "K2OsCOBr5", "space_group": "Pnma", "property": "surface energy and band edges", "of": {"face": "(1 0 0)", "termination": "O, with Br at 0.56 Å, C at 0.77 Å and OsBr2 at 2.10 Å beneath it as cut"}, "method": {"name": "r²SCAN+rVV10 on a slab, with HSE06 for the band edges that are marked so", "program": "dft", "known_error": "Magnets with a gap are untested, and on ten faces of other crystals ionisation energies were on average 0.8 eV too low in r²SCAN and 0.4 eV off in HSE06, and up to 1.7 and 1.1 too low."}, "notes": ["The slab was started in the crystal's magnetic order, and no other was tried at the face.", "The band edges are the crystal's own, and leave out the face's states in the gap.", "The moments are sizes, for each element's outermost atoms, however deep those lie. Each is within a sphere whose radius is about 0.4 of its atom's shortest bond, so a change in that bond at the face changes the value by that alone.", "The cut isn't flat, but goes round some atoms.", "The cut breaks 10.4 K–Br (3.49 to 3.72 Å) bonds per nm², for the two new faces together.", "The slab's atoms weren't shaken in DFT, so any distortion that orders the orbitals at the face may have been missed. In our tests with a U on six faces whose ions have a choice of orbitals, shaking lowered two surface energies, by 12 and 23%.", "The slab is bare and stoichiometric. A learned potential (PET-OMat) chose its cut and starting positions, from which r²SCAN+rVV10 relaxed it, with its middle held. A reconstruction may have been missed.", "The remaining notes are on the crystal's structure and ground state.", "A measured crystal that otherwise matches it is reported with a distortion to a lower symmetry, which the calculated one lacks.", "Without a U, the gap in r²SCAN+rVV10 of a compound with moments on an open d shell can be several times too narrow.", "With spin–orbit coupling a gap in r²SCAN+rVV10 is usually too narrow, so it needn't be nearer the real one than the gap without.", "The magnetic orders were compared without spin–orbit coupling, which is strong on Os, and can change which is lowest.", "r²SCAN+rVV10 can choose the wrong magnetic order, or give one to a crystal that really has none."], "caution": "The crystal's structure or ground state is in some doubt; see the notes after the results.", "values": {"surface_energy_J_per_m2": 0.15, "ionisation_energy_eV": 6.45, "electron_affinity_eV": 5.47, "ionisation_energy_hse06_eV": 6.97, "electron_affinity_hse06_eV": 4.98, "gap_at_face_eV": 0.87, "filled_surface_states_above_valence_top_eV": 0.11, "tensile_surface_stress_averaged_over_directions_N_per_m": 0.2, "outer_atoms_move_out_from_slab_middle_A": {"O": 0.36}, "moment_within_spheres_of_topmost_atoms_μB": {"Os": 0.43}, "their_moment_within_spheres_in_the_crystal_μB": {"Os": 0.42}}, "structure": {"cell": {"a": 13.989, "b": 10.606, "c": 7.234}, "sites": [["K", "8d", 0.1423, 0.001, 0.1715], ["Os", "4c", 0.1135, 0.25, 0.6854], ["C", "4c", 0.0185, 0.25, 0.513], ["O", "4c", 0.4637, 0.25, 0.1063], ["Br", "4c", 0.0041, 0.25, 0.9623], ["Br", "4c", 0.2322, 0.25, 0.4251], ["Br", "4c", 0.2586, 0.25, 0.9112], ["Br", "8d", 0.1141, 0.014, 0.6941]], "relaxed_in": "r²SCAN+rVV10", "starting_structure": "a measured one from the Crystallography Open Database", "slab": {"atoms": 80, "thickness_A": 28.0, "surface_cell": {"a": 7.23, "b": 10.61, "gamma": 90.0}}}, "ground_state": {"method": "r²SCAN+rVV10", "program": "dft", "energy_above_hull_meV_per_atom": 0, "magnetic_order": "antiferromagnetic"}, "notes_on_the_results": {"notes": ["The values leave out spin–orbit coupling, which takes the crystal's gap from 0.98 to 0.83 eV, and can move both band edges.", "The remaining notes are on the crystal's structure and ground state.", "The crystal's relaxation began in space group Pna2_1 with 40 atoms in the primitive cell, and ended within 0.03 Å of the higher symmetry of space group Pnma.", "The ground state's band edges weren't searched for again with spin–orbit coupling, so its gap with that may be too wide."]}, "run_times": {"this_property": ["The learned potential PET-OMat, first guess at the structure, which DFT may not use (40 atoms): 13 s on 4 vCPUs (AMD EPYC).", "The learned potential PET-OMat, screening and relaxations of candidate slabs, 4 runs: from 3.9 min (at most 96 atoms, 1 face) to 14 min (at most 96 atoms, 8 faces) on 16 vCPUs (AMD EPYC), summing to 34 min.", "r²SCAN+rVV10 relaxation in a fixed cell, 6 runs (spin-polarised, cell with vacuum): from 2.1 min (40 atoms, 12 k-points, 6 steps) to 9.2 min (120 atoms, 6 k-points, 7 steps) on 16 vCPUs (AMD EPYC), summing to 28 min.", "r²SCAN+rVV10 single point, 12 runs (spin-polarised): from 40 s (40 atoms, 36 k-points) to 6.0 min (120 atoms, 9 k-points, cell with vacuum) on 16 vCPUs, summing to 25 min.", "r²SCAN+rVV10 single point with band energies, 5 runs (spin-polarised): from 16 s (40 atoms, 8 k-points, bands at 1 k-point) to 8.9 min (120 atoms, 9 k-points, bands at 14 k-points, cell with vacuum) on 16 vCPUs (AMD EPYC), summing to 23 min.", "HSE06 single point with band energies (40 atoms, 4 k-points, bands at 2 k-points, spin-polarised): 82 s on 32 vCPUs (Intel Xeon).", "HSE06 single point, 3 runs (spin-polarised, cell with vacuum): from 3.9 min (40 atoms, 6 k-points) to 16 min (80 atoms, 4 k-points) on 16 vCPUs (AMD EPYC), summing to 29 min.", "Together these used 38 vCPU-hours.", "These runs were for 3 cuts of its faces together."]}}